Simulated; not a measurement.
{"formula": "ZnAlCrS4", "space_group": "Imma", "property": "phonon spectrum", "method": {"name": "harmonic phonons by finite displacements in r²SCAN", "program": "The DFT code for the forces and phonopy 4.13 for the interpolation, with our own scripts for the force constants and sums", "known_error": "In our tests of r²SCAN on magnetic insulators, mostly with a U, the highest optical frequency at Γ, without any longitudinal shift, was typically 1% from the measured one and at worst 35% (17 crystals), and the entropy, which lacks the spins' part, up to 22% too low (4)."}, "notes": ["The force constants are from frozen waves at 5 distinct wavevectors, on a superlattice that is at least 14 Å across.", "The LO–TO splitting is from Born charges and ε∞ found by perturbation theory with PBEsol+U, on the crystal as relaxed in PBEsol+U, with a U of 2.8 eV on Cr, so the longitudinal modes and the highest frequency are less sure than the rest.", "The optical frequencies at Γ are without the shift of the longitudinal modes.", "The sums over the modes are given whether or not the crystal survives to each temperature, and leave out anharmonicity, thermal expansion and the spins' part.", "An instability between the calculated wavevectors could be missed, as could a weak one to a uniform strain.", "The Debye temperature is that of a Debye spectrum with the same mean frequency, and can lie far from the usual one, which rests on the sound waves.", "The dispersion's lines are in the reciprocal axes of the conventional cell, and run from Γ up to the wave that doubles the primitive cell. A point with * is interpolated, which is least sure for the lowest branches, and can make a real mode imaginary. At ζ = 0 the longitudinal modes have their shift for that direction.", "Wavevectors q are in the reciprocal axes of the conventional cell.", "The remaining notes are on the crystal's structure and ground state.", "r²SCAN can choose the wrong magnetic order, or give one to a crystal that really has none."], "caution": "The crystal's structure or ground state is in some doubt; see the notes after the results.", "values": {"has_imaginary_modes": false, "highest_frequency_cm-1": 441, "optical_frequencies_at_gamma_cm-1": [122, 124, 128, 131, 132, 133, 142, 143, 144, 201, 208, 213, 223, 237, 243, 253, 268, 274, 275, 283, 290, 293, 307, 309, 311, 325, 325, 330, 332, 341, 342, 345, 346, 347, 391, 392, 399, 404, 422], "highest_longitudinal_frequency_at_gamma_cm-1": 432, "frequencies_at_zone_boundary_cm-1": {"q = (1/2, 0, 1/2)": [78, 78, 97, 99, 126, 126, 131, 134, 139, 177, 184, 201, 205, 206, 212, 235, 243, 247, 252, 259, 272, 273, 280, 290, 296, 300, 312, 312, 314, 316, 324, 329, 332, 348, 348, 350, 367, 367, 387, 395, 421, 422], "q = (0, 1/2, 1/2)": [82, 83, 97, 97, 126, 127, 128, 135, 144, 179, 184, 186, 188, 193, 203, 226, 240, 246, 249, 254, 273, 284, 289, 292, 303, 305, 309, 310, 320, 324, 326, 327, 336, 344, 346, 360, 373, 375, 377, 393, 397, 441], "q = (0, 0, 1)": [99, 99, 112, 116, 128, 129, 129, 134, 176, 178, 179, 184, 194, 197, 201, 215, 224, 240, 256, 265, 270, 275, 278, 296, 301, 305, 311, 315, 319, 322, 323, 330, 344, 347, 359, 363, 370, 376, 384, 386, 389, 407], "q = (1/2, 1/2, 0)": [99, 99, 114, 114, 129, 129, 132, 132, 177, 177, 180, 180, 200, 200, 209, 209, 243, 243, 248, 248, 281, 281, 287, 287, 301, 301, 312, 312, 314, 314, 328, 328, 345, 345, 369, 369, 374, 374, 382, 382, 394, 394]}, "dispersion_cm-1": {"(ζ, 0, 0)": {"ζ = 0": [0, 0, 0, 122, 126, 128, 131, 132, 133, 143, 143, 144, 201, 208, 213, 223, 237, 243, 253, 273, 274, 275, 283, 290, 293, 307, 309, 311, 325, 325, 330, 332, 341, 345, 346, 347, 388, 392, 399, 404, 404, 422], "ζ = 1/2*": [73, 92, 104, 121, 122, 124, 125, 142, 149, 153, 163, 197, 203, 216, 224, 236, 241, 254, 254, 256, 259, 274, 277, 290, 301, 302, 307, 310, 316, 317, 323, 329, 334, 341, 351, 363, 368, 377, 393, 394, 410, 413], "ζ = 1": [99, 99, 112, 116, 128, 129, 129, 134, 176, 178, 179, 184, 194, 197, 201, 215, 224, 240, 256, 265, 270, 275, 278, 296, 301, 305, 311, 315, 319, 322, 323, 330, 344, 347, 359, 363, 370, 376, 384, 386, 389, 407]}, "(0, ζ, 0)": {"ζ = 0": [0, 0, 0, 124, 126, 128, 131, 132, 133, 142, 143, 144, 201, 208, 213, 223, 237, 243, 253, 268, 274, 277, 283, 290, 293, 307, 309, 311, 325, 330, 332, 341, 342, 345, 346, 347, 347, 391, 392, 399, 422, 432], "ζ = 1/2*": [73, 92, 108, 119, 125, 128, 129, 145, 147, 153, 159, 182, 183, 199, 223, 236, 239, 244, 245, 256, 259, 286, 287, 295, 303, 303, 309, 314, 315, 323, 324, 334, 336, 350, 351, 358, 368, 373, 387, 392, 399, 430], "ζ = 1": [99, 99, 112, 116, 128, 129, 129, 134, 176, 178, 179, 184, 194, 197, 201, 215, 224, 240, 256, 265, 270, 275, 278, 296, 301, 305, 311, 315, 319, 322, 323, 330, 344, 347, 359, 363, 370, 376, 384, 386, 389, 407]}, "(0, 0, ζ)": {"ζ = 0": [0, 0, 0, 122, 124, 131, 131, 132, 133, 142, 143, 144, 201, 211, 213, 223, 237, 243, 253, 268, 275, 275, 283, 290, 293, 307, 309, 311, 325, 325, 330, 334, 342, 345, 346, 347, 366, 391, 399, 404, 416, 423], "ζ = 1/2*": [63, 64, 100, 117, 121, 124, 129, 133, 137, 156, 157, 158, 193, 215, 220, 231, 236, 248, 254, 262, 269, 273, 286, 290, 301, 306, 307, 311, 320, 326, 326, 327, 336, 343, 349, 357, 372, 383, 394, 397, 409, 415], "ζ = 1": [99, 99, 112, 116, 128, 129, 129, 134, 176, 178, 179, 184, 194, 197, 201, 215, 224, 240, 256, 265, 270, 275, 278, 296, 301, 305, 311, 315, 319, 322, 323, 330, 344, 347, 359, 363, 370, 376, 384, 386, 389, 407]}}, "density_of_states": {"bin_width_cm-1": 25, "percent_of_modes": [0, 0, 1, 3, 7, 10, 4, 5, 6, 8, 7, 7, 14, 10, 6, 8, 3, 0]}, "mean_frequency_cm-1": 257, "mean_frequency_by_element_cm-1": {"Zn": 151, "Al": 285, "Cr": 242, "S": 279}, "debye_temperature_of_the_mean_frequency_K": 492, "widest_gap_cm-1": 0, "zero_point_energy_meV_per_atom": 47.7, "vibrational_free_energy_meV_per_atom": {"50 K": 48, "100 K": 46, "200 K": 35, "298 K": 15, "600 K": -87, "1000 K": -279}, "vibrational_entropy_J_per_K_mol_atoms": {"50 K": 1.2, "100 K": 5.4, "200 K": 15.5, "298 K": 23.6, "600 K": 39.8, "1000 K": 52.2}, "isochoric_heat_capacity_J_per_K_mol_atoms": {"50 K": 3.1, "100 K": 10.0, "200 K": 18.6, "298 K": 21.7, "600 K": 24.1, "1000 K": 24.6}, "isochoric_specific_heat_at_298_K_J_per_g_K": 0.557, "mean_on_site_force_constant_N_per_m": {"Zn": 106, "Al": 144, "Cr": 205, "S": 161}, "rms_displacement_along_one_axis_at_298_K_Å": {"Zn": 0.088, "Al": 0.083, "Cr": 0.072, "S": 0.076}, "rms_displacement_along_one_axis_at_0_K_Å": {"Zn": 0.045, "Al": 0.051, "Cr": 0.041, "S": 0.047}, "rms_displacement_by_axis_at_298_K_Å": {"Zn": {"a": 0.089, "b": 0.087, "c": 0.088}, "Al": {"a": 0.08, "b": 0.087, "c": 0.083}, "Cr": {"a": 0.073, "b": 0.07, "c": 0.072}, "S": {"a": 0.076, "b": 0.076, "c": 0.076}}}, "structure": {"cell": {"a": 7.068, "b": 7.078, "c": 10.013}, "sites": [["Zn", "4e", 0, 0.25, 0.6262], ["Al", "4c", 0.25, 0.25, 0.25], ["Cr", "4a", 0, 0, 0], ["S", "8h", 0, 0.0191, 0.2406], ["S", "8i", 0.2317, 0.25, 0.0099]], "relaxed_in": "r²SCAN", "starting_structure": "a calculated one from the Materials Project"}, "ground_state": {"method": "r²SCAN", "program": "dft", "energy_above_hull_meV_per_atom": 0, "magnetic_order": "antiferromagnetic"}, "notes_on_the_results": {"notes": ["The zone's boundary is listed only where a wave doubles the cell. The softest mode there has 44% of its kinetic energy on S, 25% on Cr and 23% on Zn, and moves the atoms mostly along b. Al moves furthest.", "The spectrum has no gap wider than 6 cm⁻¹.", "The forces are those of its calculated antiferromagnetic order at 0 K.", "The remaining notes are on the crystal's structure and ground state.", "Without a U, the gap in r²SCAN of a compound with moments on an open d shell can be several times too narrow."]}, "run_times": {"this_property": ["r²SCAN single point, 65 runs (spin-polarised): from 20 s (28 atoms, 64 k-points) to 58 s (56 atoms, 32 k-points) on 16 vCPUs (AMD EPYC), summing to 47 min.", "PBEsol+U single point (28 atoms, 24 k-points, spin-polarised): 19 s on 4 vCPUs (AMD EPYC).", "PBEsol+U single point (28 atoms, 90 k-points, spin-polarised): 13 s on 16 vCPUs (AMD EPYC).", "PBEsol+U relaxation (28 atoms, 24 k-points, spin-polarised, 5 steps): 13 s on 16 vCPUs (AMD EPYC).", "PBEsol+U single point with band energies, 3 runs (28 atoms, 90 k-points, spin-polarised): from 19 s (bands at 18 k-points) to 34 s (bands at 58 k-points) on 16 vCPUs (AMD EPYC), summing to 72 s.", "PBEsol+U DFPT permittivity and Born charges with their ground state (28 atoms, 36 k-points, further k-points of its own for the field's response, spin-polarised): 98 s on 16 vCPUs (AMD EPYC).", "phonopy, phonon spectrum and thermal properties from given force constants (14 atoms): 5 s on 4 vCPUs (AMD EPYC).", "phonopy, phonon density of states from given force constants (14 atoms): 3 s on 4 vCPUs (AMD EPYC).", "phonopy, phonon dispersion from given force constants (14 atoms): 2 s on 4 vCPUs (AMD EPYC).", "Together these used 14 vCPU-hours."]}}